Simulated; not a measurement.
{"formula": "Ca2N2Se", "space_group": "P-1", "property": "infrared spectrum", "method": {"name": "r²SCAN, from the harmonic vibrations at Γ and the Born charges, with those charges from Berry phases, and with the electronic permittivity in HSE06", "program": "dft", "known_error": "In our tests of r²SCAN on 200 measured infrared and Raman lines of 41 crystals, half of the frequencies were within 1.6% and nine in ten within 7%, soft ones worst, but no intensity was compared with a measurement; none of those tests was on a magnet."}, "notes": ["In our tests HSE06's electronic permittivity was 5% below the measured one in MnO, and 7 to 25% below PBEsol+U's in four oxides.", "By symmetry, the optical modes are 15Ag, seen in Raman spectra alone; and 12Au, seen in infrared spectra alone.", "Only a few kinds of bond are examined in naming a mode's motion, so it may also stretch others.", "The lines are at their harmonic, transverse frequencies. Stability away from Γ wasn't calculated. Intensities are areas, averaged over directions and for a mole of the formula as it's written. A relative one has the largest as 100, and is null where symmetry forbids the line. Only the main shares of the kinetic energy are given.", "The remaining notes are on the crystal's structure and ground state.", "Where the moments lie on non-metals, the gap in r²SCAN can be far narrower than a hybrid functional's.", "r²SCAN can choose the wrong magnetic order, or give one to a crystal that really has none."], "caution": "Some of these results are doubtful; see the notes after them.", "structure": {"cell": {"a": 4.012, "b": 6.845, "c": 7.146, "alpha": 78.82, "beta": 88.46, "gamma": 74.44}, "sites": [["Ca", "2i", 0.0577, 0.2789, 0.3682], ["Ca", "2i", 0.3272, 0.7374, 0.1178], ["N", "2i", 0.136, 0.4557, 0.9638], ["N", "2i", 0.4039, 0.5042, 0.4296], ["Se", "2i", 0.2886, 0.0021, 0.7418]], "relaxed_in": "r²SCAN", "starting_structure": "a calculated one from the Alexandria database"}, "values": {"infrared_active_lines": 12, "strongest_line_cm-1": 368, "its_intensity_km_per_mol": 274, "total_intensity_km_per_mol": 1788, "highest_polar_longitudinal_frequency_cm-1": 413, "lines": [{"frequency_cm-1": 92, "symmetry": "Ag", "relative_intensity": null, "raman_active": true, "kinetic_energy": "Se 50%, Ca 41%"}, {"frequency_cm-1": 112, "symmetry": "Ag", "relative_intensity": null, "raman_active": true, "kinetic_energy": "Se 61%, Ca 24%, N 15%"}, {"frequency_cm-1": 117, "symmetry": "Ag", "relative_intensity": null, "raman_active": true, "kinetic_energy": "Se 71%, Ca 22%"}, {"frequency_cm-1": 132, "symmetry": "Au", "relative_intensity": 22, "raman_active": false, "kinetic_energy": "Ca 77%, N 16%"}, {"frequency_cm-1": 145, "symmetry": "Ag", "relative_intensity": null, "raman_active": true, "kinetic_energy": "Ca 71%, N 17%"}, {"frequency_cm-1": 147, "symmetry": "Ag", "relative_intensity": null, "raman_active": true, "kinetic_energy": "Ca 76%, Se 15%"}, {"frequency_cm-1": 149, "symmetry": "Au", "relative_intensity": 19, "raman_active": false, "kinetic_energy": "Se 52%, Ca 28%, N 21%"}, {"frequency_cm-1": 157, "symmetry": "Au", "relative_intensity": 10, "raman_active": false, "kinetic_energy": "Se 45%, N 34%, Ca 21%"}, {"frequency_cm-1": 162, "symmetry": "Au", "relative_intensity": 71, "raman_active": false, "kinetic_energy": "Ca 78%"}, {"frequency_cm-1": 173, "symmetry": "Au", "relative_intensity": 26, "raman_active": false, "kinetic_energy": "Ca 72%, N 19%"}, {"frequency_cm-1": 181, "symmetry": "Ag", "relative_intensity": null, "raman_active": true, "kinetic_energy": "Se 52%, Ca 33%, N 15%"}, {"frequency_cm-1": 186, "symmetry": "Ag", "relative_intensity": null, "raman_active": true, "kinetic_energy": "Ca 66%, Se 21%"}, {"frequency_cm-1": 189, "symmetry": "Au", "relative_intensity": 79, "raman_active": false, "kinetic_energy": "Ca 40%, Se 35%, N 25%"}, {"frequency_cm-1": 213, "symmetry": "Ag", "relative_intensity": null, "raman_active": true, "kinetic_energy": "N 63%, Ca 29%", "motion": "turns N₂ groups"}, {"frequency_cm-1": 216, "symmetry": "Au", "relative_intensity": 42, "raman_active": false, "kinetic_energy": "N 61%, Ca 33%", "motion": "shifts N₂ groups"}, {"frequency_cm-1": 223, "symmetry": "Ag", "relative_intensity": null, "raman_active": true, "kinetic_energy": "Ca 58%, N 38%"}, {"frequency_cm-1": 229, "symmetry": "Au", "relative_intensity": 43, "raman_active": false, "kinetic_energy": "N 80%", "motion": "shifts N₂ groups"}, {"frequency_cm-1": 243, "symmetry": "Au", "relative_intensity": 94, "raman_active": false, "kinetic_energy": "N 59%, Ca 40%", "motion": "shifts N₂ groups"}, {"frequency_cm-1": 245, "symmetry": "Ag", "relative_intensity": null, "raman_active": true, "kinetic_energy": "Ca 75%, N 20%"}, {"frequency_cm-1": 266, "symmetry": "Ag", "relative_intensity": null, "raman_active": true, "kinetic_energy": "N 65%, Ca 34%", "motion": "turns N₂ groups"}, {"frequency_cm-1": 278, "symmetry": "Ag", "relative_intensity": null, "raman_active": true, "kinetic_energy": "N 63%, Ca 37%", "motion": "turns N₂ groups"}, {"frequency_cm-1": 289, "symmetry": "Au", "relative_intensity": 81, "raman_active": false, "kinetic_energy": "N 80%, Ca 19%", "motion": "shifts N₂ groups"}, {"frequency_cm-1": 302, "symmetry": "Au", "relative_intensity": 67, "raman_active": false, "kinetic_energy": "N 75%, Ca 24%", "motion": "shifts N₂ groups"}, {"frequency_cm-1": 306, "symmetry": "Ag", "relative_intensity": null, "raman_active": true, "kinetic_energy": "N 66%, Ca 34%", "motion": "turns N₂ groups"}, {"frequency_cm-1": 368, "symmetry": "Au", "relative_intensity": 100, "raman_active": false, "kinetic_energy": "N 74%, Ca 26%", "motion": "shifts N₂ groups"}, {"frequency_cm-1": 1440, "symmetry": "Ag", "relative_intensity": null, "raman_active": true, "kinetic_energy": "N 100%", "motion": "stretches N–N"}, {"frequency_cm-1": 1521, "symmetry": "Ag", "relative_intensity": null, "raman_active": true, "kinetic_energy": "N 100%", "motion": "stretches N–N"}]}, "ground_state": {"method": "r²SCAN", "program": "dft", "energy_above_hull_meV_per_atom": 45, "magnetic_order": "antiferromagnetic"}, "notes_on_the_results": {"notes": ["The second strongest line, at 243 cm⁻¹, is 94% as strong as the strongest, so a small error could make them change places.", "The Born charges, as means over directions and each element's atoms, are 2.42 for Ca, −1.34 for N and −2.15 for Se.", "The remaining notes are on the crystal's structure and ground state.", "The crystal's relaxation began in space group C2/c with 10 atoms in the primitive cell, and didn't keep that symmetry."]}, "run_times": {"this_property": ["r²SCAN finite-difference Γ-point phonons with their ground state (20 atoms, 64 k-points, spin-polarised): 10 min on 16 vCPUs (Intel Xeon).", "r²SCAN single point with Berry-phase polarisation, 31 runs (20 atoms, 150 k-points, spin-polarised): 24 s to 2.4 min each on 16 vCPUs, summing to 41 min.", "HSE06 single point (20 atoms, 36 k-points, spin-polarised): 95 s on 16 vCPUs (Intel Xeon).", "HSE06 DFPT permittivity and Born charges with their ground state (20 atoms, 36 k-points, further k-points of its own for the field's response, spin-polarised): 28 min on 32 vCPUs (Intel Xeon).", "Together these used 29 vCPU-hours."]}}